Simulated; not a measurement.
{"title": "Te in place of Ge, by its depth in H-covered Ge(111)", "sort": "surface segregation", "process": "epitaxy on Ge from the vapour, or its doping, pretreatment or contamination", "equation": "Te (deep) + Ge (shallow) → Te (shallow) + Ge (deep)", "surface": "H-covered Ge(111): unreconstructed. Each dangling bond bears H.", "series": [{"series": "surface segregation, as the dopant changes (crystal: Ge; face: (111); cover: H)", "what_changes": "the dopant", "here": "Te"}, {"series": "surface segregation, as the crystal changes (dopant: Te; face: (111); cover: H)", "what_changes": "the crystal", "here": "Ge"}, {"series": "surface segregation, as the face changes (dopant: Te; crystal: Ge; cover: H)", "what_changes": "the face", "here": "(111)"}], "method": {"slab": "The slab has 12 atomic layers, and was built at the bulk's r²SCAN+rVV10 lattice constants. Its lowest two layers are held, as is the underside's ending of H. The top's reconstruction and cover were chosen, and weren't tested against others. The dopant was relaxed from the lattice's sites, and from those with four neighbours in the lattice also with one bond stretched. No other form, such as an interstitial, was searched for. For this record DFT relaxed all but the 27 held atoms of the slab's 126 (Ge₁₀₇H₁₈Te), in a periodic cell of 12.00 by 12.00 Å at 120° (1.25 nm²) that is 32.5 Å high.", "dft": "Plane-wave PAW DFT in our DFT code, with a cutoff of 510 eV (around which the plane waves fade out), a 2×2 mesh of k-points shifted from Γ by 0.5 and 0.5 of a step, Gaussian smearing of 0.02 eV and a dipole correction. Each gas is one molecule in a box, at the same cutoff. Structures were converged on r²SCAN+rVV10's own forces, to 0.03 eV/Å unless a doubt says otherwise, by our optimiser, in which a learned potential only chooses the next point. Each energy is then a single point with a search for lower electronic states, magnetic ones included. The values in HSE06-D3(BJ), rev-vdW-DF2 and RPBE are such single points on r²SCAN+rVV10's structures, and not those methods' own minima or saddles. RPBE has no dispersion term, so can put a state that dispersion binds, as it does a large adsorbed molecule, far too high.", "search": "Each slab was relaxed by DFT from the built lattice, with no search for rebuilt forms, so a lower form may exist."}, "known_errors": ["This sort of step missed our check against measurements. Against 6 measured segregation enthalpies on Si(001) and Ge(001), r²SCAN+rVV10 was off by 0.29 eV on average (53% of their mean size), and too low in 4. On the same structures the error was 0.30 eV (53%) in HSE06-D3(BJ), 0.26 eV (47%) in rev-vdW-DF2, 0.28 eV (51%) in RPBE. Of 9 differences over 0.3 eV between those cases, r²SCAN+rVV10 had the right sign in 8, and was off by 0.39 eV (72%) on average. The references are all one laboratory's, from growth that may not have reached equilibrium, and no compound was checked.", "On our structures, mostly of non-metals, VASP's single points repeated 133 of r²SCAN+rVV10's barriers to 0.008 eV on average (1% of their mean size), and 159 reaction energies to 0.012 eV (1%). A finer k-mesh moved such values by under 0.01 eV on average (under 1%), and by 0.17 eV at most.", "Segregation energies can depend more on the k-mesh than that average, where the dopant gives a carrier. A dopant can also give its carrier to the surface's own states, and its energy then needn't have levelled off by the deep reference's layer.", "Energies are electronic ones, extrapolated to no smearing, with no zero-point, thermal or entropy terms and no spin–orbit coupling. They hold for this slab and coverage, and the slab's size wasn't varied for this case."], "doubts": ["Some of these results are doubtful; see the notes after them."], "values": [{"quantity": "segregation energy to the top atomic layer", "definition": "The neutral slab's energy with the Te atom there, less that with it in the eighth atomic layer, so it's negative where the shallower site is favoured. There is one Te atom to 125 Å² of the face, so neither state is the dilute bulk's. In a covered site the Te atom starts bonded to that site's H.", "eV": {"r²SCAN+rVV10": 0.64, "HSE06-D3(BJ)": 0.51, "rev-vdW-DF2": 0.85, "RPBE": 0.97}, "agreement": "The slab's 3 methods with dispersion agree on the sign, and span 0.34 eV, or 53% of r²SCAN+rVV10's value. RPBE, without dispersion, has the same sign as r²SCAN+rVV10."}, {"quantity": "segregation energy to the second atomic layer", "definition": "As for the value before, at this site.", "eV": {"r²SCAN+rVV10": -0.96, "HSE06-D3(BJ)": -0.99, "rev-vdW-DF2": -0.96, "RPBE": -1.16}, "agreement": "The slab's 3 methods with dispersion agree on the sign, and span 0.03 eV, or 3% of r²SCAN+rVV10's value. RPBE, without dispersion, has the same sign as r²SCAN+rVV10."}, {"quantity": "segregation energy to the third atomic layer", "definition": "As for the value before, at this site.", "eV": {"r²SCAN+rVV10": -0.86, "HSE06-D3(BJ)": -0.88, "rev-vdW-DF2": -0.89, "RPBE": -1.08}, "agreement": "The slab's 3 methods with dispersion agree on the sign, and span 0.03 eV, or 3% of r²SCAN+rVV10's value. RPBE, without dispersion, has the same sign as r²SCAN+rVV10."}, {"quantity": "segregation energy to the fourth atomic layer", "definition": "As for the value before, at this site.", "eV": {"r²SCAN+rVV10": 0.04, "HSE06-D3(BJ)": 0.04, "rev-vdW-DF2": 0.03, "RPBE": 0.07}, "agreement": "The slab's 3 methods with dispersion agree on the sign, and span 0.01 eV. RPBE, without dispersion, has the same sign as r²SCAN+rVV10."}, {"quantity": "segregation energy to the top atomic layer, with that site's H gone to the gas as ½ H₂", "definition": "The energy of the slab with a bare Te atom in its top layer and of half a H₂ molecule, less that of the wholly covered slab with the Te atom in the eighth atomic layer.", "eV": {"r²SCAN+rVV10": -1.7, "HSE06-D3(BJ)": -1.66, "rev-vdW-DF2": -1.61, "RPBE": -1.75}, "agreement": "The slab's 3 methods with dispersion agree on the sign, and span 0.09 eV, or 5% of r²SCAN+rVV10's value. RPBE, without dispersion, has the same sign as r²SCAN+rVV10."}], "notes": ["In HSE06-D3(BJ) the total moment of 3 of the states doesn't fit the number of electrons, since levels are partly filled over the k-points. A state with a gap may lie lower in that method.", "In HSE06-D3(BJ) the atoms' moments differ much from r²SCAN+rVV10's in the state “Te in the fourth atomic layer”."], "states": {"about": "All of these are r²SCAN+rVV10's, unless a key names another method. An atom's number is its place in the cell, and a bonded neighbour is any atom within about 1.3 times the sum of the covalent radii, which at a saddle can be a mere contact. Bader's charges are left out where their basins were doubtful, and on a slab with covalent bonds between like atoms, where their signs can mislead. Löwdin's are on another scale, and are too positive by the electrons that their orbitals miss, as their mean shows. Atoms' moments are Hirshfeld's. A slab's gap and edges are those of the whole thin slab at its k-points, surface states and underside included, so they aren't the material's own. Those points omit Γ, so they can overstate even the slab's gap, and serve only to compare states. Where a molecule has no bound empty level, its LUMO is a state of its box. The dipole is the whole cell's, and is positive where its positive end is on top.", "each": [{"state": "Te in the top atomic layer", "formula": "Ge₁₀₇H₁₈Te", "forms_relaxed_by_dft": 1, "bonded_neighbours_Å": {"Te5": "H125 1.69, Ge14 2.66, Ge18 2.66, Ge17 2.69"}, "loewdin_charges_e": {"Te5": 0.51, "mean of all atoms": 0.03}, "gap_eV": {"r²SCAN+rVV10": 0.08, "HSE06-D3(BJ)": 0.26}, "band_edges_from_the_vacuum_eV": {"HSE06-D3(BJ)": {"highest_filled": -3.36, "lowest_empty": -3.1}}, "dipole_e_Å": 0.12, "positions_Å": "Te5 2.04 5.75 23.98; Ge14 2.01 3.10 23.80; Ge17 -0.28 7.09 23.83; Ge18 4.32 7.10 23.80; H125 2.04 5.75 25.67"}, {"state": "Te in the second atomic layer", "formula": "Ge₁₀₇H₁₈Te", "forms_relaxed_by_dft": 2, "bonded_neighbours_Å": {"Te14": "Ge2 2.70, Ge1 2.70, Ge5 2.70"}, "loewdin_charges_e": {"Te14": 0.25, "mean of all atoms": 0.03}, "gap_eV": {"r²SCAN+rVV10": 0.59, "HSE06-D3(BJ)": 0.95}, "band_edges_from_the_vacuum_eV": {"r²SCAN+rVV10": {"highest_filled": -4.26, "lowest_empty": -3.67}, "HSE06-D3(BJ)": {"highest_filled": -4.4, "lowest_empty": -3.46}}, "dipole_e_Å": 0.23, "positions_Å": "Ge1 -0.20 2.17 24.84; Ge2 4.24 2.17 24.84; Ge5 2.02 6.01 24.84; Te14 2.02 3.45 25.69"}, {"state": "Te in the third atomic layer", "formula": "Ge₁₀₇H₁₈Te", "forms_relaxed_by_dft": 2, "bonded_neighbours_Å": {"Te23": "Ge32 2.68, Ge28 2.68, Ge31 2.69"}, "loewdin_charges_e": {"Te23": 0.27, "mean of all atoms": 0.03}, "gap_eV": {"r²SCAN+rVV10": 0.94, "HSE06-D3(BJ)": 1.24}, "band_edges_from_the_vacuum_eV": {"r²SCAN+rVV10": {"highest_filled": -5.11, "lowest_empty": -4.16}, "HSE06-D3(BJ)": {"highest_filled": -5.24, "lowest_empty": -4.0}}, "dipole_e_Å": -0.46, "positions_Å": "Te23 2.02 3.45 21.67; Ge28 2.02 1.02 20.54; Ge31 -0.09 4.67 20.54; Ge32 4.12 4.67 20.54"}, {"state": "Te in the fourth atomic layer", "formula": "Ge₁₀₇H₁₈Te", "forms_relaxed_by_dft": 2, "bonded_neighbours_Å": {"Te31": "Ge23 2.69, Ge26 2.71, Ge22 2.71, Ge40 2.75"}, "loewdin_charges_e": {"Te31": 0.35, "mean of all atoms": 0.03}, "gap_eV": {"r²SCAN+rVV10": 0.0, "HSE06-D3(BJ)": 0.0}, "dipole_e_Å": 0.14, "positions_Å": "Ge22 -2.24 3.26 21.54; Ge23 2.15 3.38 21.53; Ge26 0.06 7.24 21.54; Te31 -0.07 4.66 20.72; Ge40 -0.01 4.62 17.97"}, {"state": "Te in the eighth atomic layer", "formula": "Ge₁₀₇H₁₈Te", "forms_relaxed_by_dft": 2, "bonded_neighbours_Å": {"Te68": "Ge56 2.72, Ge59 2.72, Ge55 2.72, Ge77 2.75"}, "loewdin_charges_e": {"Te68": 0.32, "mean of all atoms": 0.03}, "moments_muB": {"cell": 0.93, "Ge77": 0.12}, "gap_eV": {"r²SCAN+rVV10": 0.0, "HSE06-D3(BJ)": 0.0}, "dipole_e_Å": -0.05, "positions_Å": "Ge55 -0.21 2.14 15.04; Ge56 4.19 2.20 15.03; Ge59 2.04 6.04 15.03; Te68 1.97 3.47 14.12; Ge77 2.01 3.46 11.36"}, {"state": "Te in the top atomic layer, without that site's H", "formula": "Ge₁₀₇H₁₇Te", "forms_relaxed_by_dft": 1, "bonded_neighbours_Å": {"Te5": "Ge14 2.68, Ge18 2.68, Ge17 2.69"}, "loewdin_charges_e": {"Te5": 0.2, "mean of all atoms": 0.03}, "gap_eV": {"r²SCAN+rVV10": 0.0, "HSE06-D3(BJ)": 0.0}, "dipole_e_Å": 0.15, "positions_Å": "Te5 2.05 5.74 25.08; Ge14 1.96 3.37 23.84; Ge17 -0.03 6.94 23.86; Ge18 4.06 7.01 23.84"}, {"state": "H₂ in the gas", "formula": "H₂", "bonded_neighbours_Å": {"H1": "H2 0.74"}, "loewdin_charges_e": {"H1": 0.04, "mean of all atoms": 0.04}, "homo_lumo_gap_eV": {"r²SCAN+rVV10": 10.91, "HSE06-D3(BJ)": 11.48}}]}, "notes_on_the_results": {"doubts": ["As DFT relaxed the state “Te in the second atomic layer”, Te14–Ge23 parted.", "As DFT relaxed the state “Te in the third atomic layer”, Ge14–Te23 parted.", "The slab is bonded otherwise in the state “Te in the second atomic layer” than in “Te in the eighth atomic layer” (Te14–Ge23 parted), so the energy between them includes that rebuilding.", "The slab is bonded otherwise in the state “Te in the third atomic layer” than in “Te in the eighth atomic layer” (Ge14–Te23 parted), so the energy between them includes that rebuilding."]}, "run_times": ["r²SCAN+rVV10 relaxation in our DFT code, with the learned potential PET-MAD choosing the steps, 9 runs (126 atoms): 334 to 901 s each on 16 vCPUs (AMD EPYC, Intel Xeon).", "r²SCAN+rVV10 single point in our DFT code, with a search for lower electronic states, 9 runs (126 atoms): 257 to 1,427 s each on 16 vCPUs (AMD EPYC, AMD EPYC 9755, Intel Xeon, Intel Xeon 6975P-C).", "r²SCAN+rVV10 relaxation in our DFT code, with the learned potential PET-MAD choosing the steps, 2 runs (125 to 126 atoms): 197 to 294 s each on 32 vCPUs (AMD EPYC).", "r²SCAN+rVV10 single point in our DFT code, with a search for lower electronic states, 2 runs (125 to 126 atoms): 198 to 1,096 s each on 32 vCPUs (AMD EPYC, Intel Xeon).", "r²SCAN+rVV10 relaxation of a molecule in our DFT code, with the learned potential PET-MAD choosing the steps (2 atoms): 15 s on 8 vCPUs (AMD EPYC).", "r²SCAN+rVV10 single point of a molecule in our DFT code, with a search for lower electronic states (2 atoms): 18 s on 8 vCPUs (AMD EPYC).", "rev-vdW-DF2 single point in our DFT code, with a search for lower electronic states, 4 runs (126 atoms): 235 to 855 s each on 16 vCPUs (AMD EPYC, Intel Xeon).", "RPBE single point in our DFT code, with a search for lower electronic states, 4 runs (126 atoms): 251 to 501 s each on 16 vCPUs (AMD EPYC, Intel Xeon).", "HSE06-D3(BJ) single point in our DFT code, with a search for lower electronic states, 6 runs (125 to 126 atoms): 37 to 95 s each on one H100.", "rev-vdW-DF2 single point in our DFT code, with a search for lower electronic states, 2 runs (125 to 126 atoms): 129 to 313 s each on 32 vCPUs (AMD EPYC).", "RPBE single point in our DFT code, with a search for lower electronic states, 2 runs (125 to 126 atoms): 310 to 312 s each on 32 vCPUs (AMD EPYC, Intel Xeon).", "rev-vdW-DF2 single point of a molecule in our DFT code, with a search for lower electronic states (2 atoms): 9 s on 8 vCPUs (AMD EPYC).", "RPBE single point of a molecule in our DFT code, with a search for lower electronic states (2 atoms): 6 s on 8 vCPUs (AMD EPYC).", "HSE06-D3(BJ) single point of a molecule in our DFT code, with a search for lower electronic states (2 atoms): 9 s on 8 vCPUs (AMD EPYC).", "ωB97M-V single point of a molecule in our DFT code, with a search for lower electronic states (2 atoms): 22 s on 8 vCPUs (AMD EPYC)."]}